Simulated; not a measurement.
{"formula": "TeSe", "space_group": "Fddd", "property": "Bader charges", "method": {"name": "r²SCAN+rVV10, with Bader's analysis of the density", "program": "our DFT code", "known_error": "In our tests on over 100 crystals, our DFT code's and VASP's mean charges of an element differed by 0.01 e in the median, and by about 0.3 e at most, in perchlorates, where our DFT code's match a calculation with all the electrons."}, "notes": ["A Bader charge is not an oxidation state: in a salt it's usually smaller, and in an alloy it also counts how the atoms share the space.", "Our own script averages the atoms' charges, and gives any maximum of the density on a bond between two like atoms of a non-metal or metalloid to those atoms.", "The values leave out spin–orbit coupling.", "The remaining notes are on the crystal's structure and ground state.", "Without spin–orbit coupling, a narrow gap in r²SCAN+rVV10 of a compound of Sb, Te, Hg or Tl can be too wide as well as too narrow."], "caution": "The crystal's structure or ground state is in some doubt; see the notes after the results.", "values": {"mean_charges_e": {"Te": 0.33, "Se": -0.33}, "mean_basin_volumes_Å3": {"Te": 40.7, "Se": 36.5}}, "structure": {"origin_choice": 2, "cell": {"a": 4.807, "b": 13.389, "c": 20.463}, "sites": [["Te", "16f", 0.125, 0.2556, 0.125], ["Se", "16g", 0.125, 0.125, 0.2989]], "relaxed_in": "r²SCAN+rVV10", "starting_structure": "a calculated one from the Alexandria database"}, "ground_state": {"method": "r²SCAN+rVV10", "program": "our DFT code", "energy_above_hull_meV_per_atom": 185, "magnetic_order": "none"}, "notes_on_the_results": {"notes": ["The basins leave out 6% of the cell, where the density is under 0.001 electrons per bohr³.", "The remaining notes are on the crystal's structure and ground state.", "The crystal's relaxation moved far from the starting structure.", "Another structure of this formula, one from the Materials Project in space group P1, lies 184 meV per atom below the crystal."]}, "run_times": {"this_property": ["Our DFT code, r²SCAN+rVV10 single point with Bader charges (8 atoms, 160 k-points): 38 s on 4 vCPUs (AMD EPYC)."]}}